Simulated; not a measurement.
{"formula": "Fr2VI5", "space_group": "Fmm2", "property": "band gap", "method": {"name": "HSE06, without phonons or spin–orbit coupling, but for the values that name the coupling", "program": "dft", "known_error": "In our tests on 44 magnetic insulators of 3d metals, HSE06 missed the measured gap, mostly an edge of absorption, by 0.7 eV on average, and was usually too wide."}, "notes": ["Whether the gap is direct is judged in the zone of the magnetic cell, which is twice as large as the crystal's primitive cell and folds its bands.", "HSE06 can hold up moments and open a false gap in a compound that is really a metal, as many with one d electron or a mixed valence are.", "That is with the moments along c, and is only an estimate, since a magnet's band edges may be other states in the two methods.", "The remaining notes are on the crystal's structure and ground state.", "Nearly all the compounds of Fr from which the hull is built are copies of like elements' compounds, so a missing competing phase is likelier than usual.", "r²SCAN+U+rVV10 can choose the wrong magnetic order, or give one to a crystal that really has none."], "caution": "The crystal's structure or ground state is in some doubt; see the notes after the results.", "values": {"band_gap_eV": 1.98, "gap_type": "indirect, but nearly direct", "least_direct_gap_eV": 2.0, "band_gap_with_spin_orbit_eV": 1.88, "sizes_of_the_largest_moments_within_atomic_spheres_μB": {"V": 1.95}}, "structure": {"cell": {"a": 11.798, "b": 12.117, "c": 10.809}, "sites": [["Fr", "8b", 0.25, 0.25, 0], ["V", "4a", 0, 0, 0.2069], ["I", "4a", 0, 0, 0.9672], ["I", "8c", 0, 0.2292, 0.2414], ["I", "8d", 0.2229, 0, 0.2644]], "relaxed_in": "r²SCAN+U+rVV10 (U = 1 eV on V)", "starting_structure": "a guess, made by putting other elements into another crystal's structure, with its cell estimated from like compounds, by learned potentials and a fit to DFT's volumes"}, "ground_state": {"method": "r²SCAN+U+rVV10", "program": "dft", "energy_above_hull_meV_per_atom": 65, "band_gap_eV": 1.1, "band_gap_with_spin_orbit_eV": 0.99, "magnetic_order": "antiferromagnetic"}, "notes_on_the_results": {"notes": ["The gap with spin–orbit coupling is HSE06's, less the 0.10 eV that the coupling takes from the gap in r²SCAN+U+rVV10 on this structure.", "The remaining notes are on the crystal's structure and ground state.", "The ground state's band edges weren't searched for again with spin–orbit coupling, so its gap with that may be too wide."]}, "run_times": {"this_property": ["HSE06 single point with band energies (16 atoms, 4 k-points, bands at 3 k-points, spin-polarised): 40 s on 32 vCPUs (Intel Xeon)."]}}